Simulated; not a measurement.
{"formula": "MgSc3S4", "space_group": "I4/mmm", "property": "orbital make-up of the electronic states", "method": {"name": "r²SCAN, with Löwdin's projections of the states", "program": "our DFT code", "known_error": "In our tests on 61 crystals, our DFT code and VASP agreed within 0.05 eV on a centre and 1 point on a share nine times in ten, but another choice of orbitals often changes a share by 10 to 60% of itself, and typically moves a centre by 0.1 eV, or by 0.3 for an early metal's d and 0.7 for a metal's p."}, "notes": ["Our DFT code projects the states on free atoms' orbitals, made orthogonal by Löwdin's method, and our own script averages over energy, so counts and shares are approximate.", "A shell's centre is the mean energy of the middle 80% of its filled states, over all its element's atoms, and its marks are the means around their 10% and 90% points. Its count includes its share of the bonds, so a formally empty shell has one too.", "Energies are from the Fermi level, and states are counted down to −17 eV. A shell may have gaps between its marks, so its centre is a mean and needn't be a level. Weight in a distant band can pull a mark far out, and the centre too.", "Densities of states are of both spins, and are converged to about 5%, except beside narrow peaks and in dips. Those at the Fermi level are averaged over about 0.1 eV, so beside a steep edge they take in its tail.", "The rest of the states lies in shells that aren't named, such as most elements' outer s, or in no orbital, as between the atoms. Most metals' empty p shells aren't projected on, so their neighbours' counts and shares take in part of that weight.", "The d shell of Sc is wide enough to take in part of the neighbours' states, so its weight in the filled states and at the Fermi level can be too high."], "structure": {"cell": {"a": 5.211, "c": 10.418}, "sites": [["Mg", "2a", 0, 0, 0], ["Sc", "2b", 0, 0, 0.5], ["Sc", "4d", 0, 0.5, 0.25], ["S", "4c", 0, 0.5, 0], ["S", "4e", 0, 0, 0.2432]], "relaxed_in": "r²SCAN", "starting_structure": "a calculated one from the Alexandria database"}, "values": {"filled_shells": {"Sc 3d": {"electrons_per_atom": 2.0, "centre_eV": null, "lower_mark_eV": null, "upper_mark_eV": -0.2}, "S 3p": {"electrons_per_atom": 4.9, "centre_eV": -5.62, "lower_mark_eV": -7.2, "upper_mark_eV": -4.4}}, "states_at_the_fermi_level_per_eV_per_atom": 0.36, "mean_states_per_eV_per_atom_in_ranges_from_the_fermi_level": {"−1.5 to 0 eV": 0.24, "−0.3 to 0 eV": 0.37, "0 to 0.3 eV": 0.36, "0 to 1.5 eV": 0.87}, "shares_at_the_fermi_level_percent": {"Sc 3d": 83, "S 3p": 6, "the rest": 10}, "states_at_the_fermi_level_per_eV_per_atom_of_its_element": {"Sc 3d": 0.79, "S 3p": 0.043}}, "ground_state": {"method": "r²SCAN", "program": "our DFT code", "energy_above_hull_meV_per_atom": 53, "magnetic_order": "none"}, "notes_on_the_results": {"notes": ["Part of Sc 3d lies far down, among the s bands, which pull its lower mark down to −10.3 eV, and can pull its centre too, which comes out at −3.61 eV, so neither is given as a value.", "Within 1.5 eV of the Fermi level the density of states, per eV and atom and averaged over about 0.1 eV, is highest (1.44) at the upper end of that range. Within 1.5 eV of the Fermi level it is lowest (0.078) at the lower end of that range."]}, "run_times": {"this_property": ["Our DFT code, r²SCAN single point with density of states (8 atoms, 8×8×8 k-mesh, 14×14×14 k-mesh for the density of states): 9 s on 16 vCPUs (AMD EPYC)."]}}